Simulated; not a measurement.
{"formula": "Li2RuF6", "space_group": "P4_2/mnm", "property": "band gap", "method": {"name": "HSE06, without phonons or spin–orbit coupling", "program": "dft", "known_error": "In our one test on a magnet of a 4d or 5d metal HSE06's gap was about 2 eV wider than the measured one, and in 44 magnetic insulators of 3d metals it missed by 0.7 eV on average."}, "notes": ["Whether the gap is direct is judged in the zone of the magnetic cell, which is twice as large as the crystal's primitive cell and folds its bands.", "Excitations within a partly filled d shell can absorb light far below this gap.", "The remaining notes are on the crystal's structure and ground state.", "r²SCAN can choose the wrong magnetic order, or give one to a crystal that really has none."], "caution": "The crystal's structure or ground state is in some doubt; see the notes after the results.", "values": {"band_gap_eV": 2.65, "gap_type": "indirect", "least_direct_gap_eV": 2.69}, "structure": {"cell": {"a": 4.601, "c": 9.136}, "sites": [["Li", "4e", 0, 0, 0.3317], ["Ru", "2a", 0, 0, 0], ["F", "4f", 0.2907, 0.2907, 0], ["F", "8j", 0.3039, 0.3039, 0.3392]], "relaxed_in": "r²SCAN", "starting_structure": "a calculated one from the Materials Project"}, "ground_state": {"method": "r²SCAN", "program": "dft", "energy_above_hull_meV_per_atom": 0, "band_gap_eV": 0.78, "magnetic_order": "antiferromagnetic"}, "notes_on_the_results": {"notes": ["The remaining notes are on the crystal's structure and ground state.", "The ground state leaves out spin–orbit coupling, which is strong on Ru, and can change or remove the moments, and with them the order and any gap."]}, "run_times": {"this_property": ["HSE06 single point (36 atoms, 32 k-points, spin-polarised): 39 s on 16 vCPUs (AMD EPYC)."]}}